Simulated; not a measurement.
{"formula": "Ge(SeO3)2", "space_group": "Pa-3", "property": "phonon spectrum", "method": {"name": "harmonic phonons by finite displacements in r²SCAN", "program": "The DFT code for the forces and phonopy 4.13 for the interpolation, with our own scripts for the force constants and sums", "known_error": "In our tests of r²SCAN on insulators without moments, the highest optical frequency at Γ, without any longitudinal shift, was typically 1.3% from the measured one (91 crystals) and the entropy at 298 K 1.2% (62), with nine in ten within about 6 and 4%, but one soft polar mode was 30% too low."}, "notes": ["The force constants are from frozen waves at 4 distinct wavevectors, on a superlattice that is at least 15 Å across.", "The LO–TO splitting is from Born charges and ε∞ found by perturbation theory with r²SCAN.", "The sums over the modes are given whether or not the crystal survives to each temperature, and leave out anharmonicity and thermal expansion.", "An instability between the calculated wavevectors could be missed, as could a weak one to a uniform strain.", "The Debye temperature is that of a Debye spectrum with the same mean frequency, and can lie far from the usual one, which rests on the sound waves.", "The dispersion's lines are in the reciprocal axes of the conventional cell, and run from Γ up to the wave that doubles the primitive cell. A point with * is interpolated, which is least sure for the lowest branches, and can make a real mode imaginary. At ζ = 0 the longitudinal modes have their shift for that direction. Only the lowest and the highest modes are listed, and … stands for the rest.", "The remaining notes are on the crystal's structure and ground state.", "The gap in r²SCAN is typically 20 to 30% too narrow, by our tests."], "caution": "The crystal's structure or ground state is in some doubt; see the notes after the results.", "values": {"has_imaginary_modes": false, "highest_frequency_cm-1": 873, "optical_frequencies_at_gamma_cm-1": [67, 67, 67, 100, 100, 105, 106, 106, 106, 118, 118, 118, 127, 148, 148, 148, 153, 153, 153, 157, 181, 181, 181, 198, 198, 219, 219, 219, 221, 221, 221, 238, 238, 238, 247, 247, 253, 253, 269, 290, 290, 290, 291, 291, 291, 300, 300, 300, 306, 306, 309, 324, 324, 324, 334, 334, 334, 450, 450, 451, 451, 451, 463, 463, 463, 503, 503, 503, 505, 505, 522, 522, 522, 566, 577, 577, 577, 599, 603, 603, 603, 669, 669, 669, 672, 672, 721, 721, 721, 724, 724, 735, 735, 735, 820, 820, 820, 848, 856, 856, 856, 856, 856, 856, 873], "frequencies_at_zone_boundary_cm-1": {"X": [52, 52, 71, 71, 75, 75, 87, 87, 89, 89, 124, 124, 132, 132, 133, 133, 134, 134, 140, 140, 157, 157, 168, 168, 174, 174, 196, 196, 200, 200, 213, 213, 232, 232, 237, 237, 250, 250, 257, 257, 276, 276, 277, 277, 280, 280, 294, 294, 298, 298, 310, 310, 314, 314, 324, 324, 337, 337, 340, 340, 451, 451, 459, 459, 477, 477, 478, 478, 484, 484, 490, 490, 510, 510, 510, 510, 575, 575, 583, 583, 608, 608, 610, 610, 670, 670, 684, 684, 706, 706, 707, 707, 727, 727, 728, 728, 826, 826, 828, 828, 842, 842, 851, 851, 861, 861, 868, 868], "M": [52, 52, 52, 52, 94, 94, 94, 94, 103, 103, 103, 103, 120, 120, 120, 120, 154, 154, 154, 154, 163, 163, 163, 163, 176, 176, 176, 176, 207, 207, 207, 207, 234, 234, 234, 234, 254, 254, 254, 254, 267, 267, 267, 267, 291, 291, 291, 291, 299, 299, 299, 299, 326, 326, 326, 326, 339, 339, 339, 339, 463, 463, 463, 463, 476, 476, 476, 476, 491, 491, 491, 491, 496, 496, 496, 496, 577, 577, 577, 577, 612, 612, 612, 612, 687, 687, 687, 687, 705, 705, 705, 705, 722, 722, 722, 722, 823, 823, 823, 823, 848, 848, 848, 848, 866, 866, 866, 866], "R": [77, 77, 77, 77, 78, 78, 78, 78, 84, 84, 84, 84, 139, 139, 139, 139, 141, 141, 141, 141, 159, 159, 159, 159, 178, 178, 178, 178, 208, 208, 208, 208, 232, 232, 232, 232, 258, 258, 258, 258, 262, 262, 262, 262, 285, 285, 285, 285, 301, 301, 301, 301, 324, 324, 324, 324, 350, 350, 350, 350, 461, 461, 461, 461, 479, 479, 479, 479, 493, 493, 493, 493, 494, 494, 494, 494, 570, 570, 570, 570, 621, 621, 621, 621, 671, 671, 671, 671, 721, 721, 721, 721, 724, 724, 724, 724, 810, 810, 810, 810, 858, 858, 858, 858, 862, 862, 862, 862]}, "dispersion_cm-1": {"(ζ, 0, 0)": {"ζ = 0": [0, 0, 0, 67, 67, 67, 100, 100, 105, 106, 106, 106, 118, 118, 118, 127, 148, 148, 148, 153, 153, 155, 157, 181, 181, 181, 198, 198, 219, 219, 219, "…", 848, 856, 856, 856, 856, 856, 857, 873], "ζ = 1/4*": [40, 40, 46, 56, 62, 89, 89, 96, 98, 100, 107, 115, 118, 120, 136, "…", 855, 859, 861, 863, 872], "ζ = 1/2": [52, 52, 71, 71, 75, 75, 87, 87, 89, 89, 124, 124, 132, 132, 133, 133, 134, 134, 140, 140, 157, 157, 168, 168, 174, 174, 196, 196, 200, 200, "…", 828, 828, 842, 842, 851, 851, 861, 861, 868, 868]}, "(ζ, ζ, 0)": {"ζ = 0": [0, 0, 0, 67, 67, 67, 100, 100, 105, 106, 106, 106, 118, 118, 118, 127, 148, 148, 148, 153, 153, 155, 157, 181, 181, 181, 198, 198, 219, 219, 219, "…", 848, 856, 856, 856, 856, 856, 857, 873], "ζ = 1/4*": [35, 54, 56, 68, 72, 72, 91, 97, 97, 102, 104, 117, 123, 126, 128, "…", 855, 861, 863, 864, 871], "ζ = 1/2": [52, 52, 52, 52, 94, 94, 94, 94, 103, 103, 103, 103, 120, 120, 120, 120, 154, 154, 154, 154, 163, 163, 163, 163, 176, 176, 176, 176, 207, 207, 207, 207, 234, 234, 234, 234, 254, 254, 254, 254, 267, 267, 267, 267, 291, 291, 291, 291, 299, 299, 299, 299, 326, 326, 326, 326, 339, 339, 339, 339, "…", 705, 705, 705, 705, 722, 722, 722, 722, 823, 823, 823, 823, 848, 848, 848, 848, 866, 866, 866, 866]}, "(ζ, ζ, ζ)": {"ζ = 0": [0, 0, 0, 67, 67, 67, 100, 100, 105, 106, 106, 106, 118, 118, 118, 127, 148, 148, 148, 153, 153, 155, 157, 181, 181, 181, 198, 198, 219, 219, 219, "…", 848, 856, 856, 856, 856, 856, 857, 873], "ζ = 1/4*": [51, 51, 63, 69, 69, 75, 88, 88, 93, 114, 114, 117, 122, 122, 122, 129, 139, 139, 145, 155, 155, 156, "…", 849, 857, 862, 863, 863, 870], "ζ = 1/2": [77, 77, 77, 77, 78, 78, 78, 78, 84, 84, 84, 84, 139, 139, 139, 139, 141, 141, 141, 141, 159, 159, 159, 159, 178, 178, 178, 178, 208, 208, 208, 208, 232, 232, 232, 232, 258, 258, 258, 258, 262, 262, 262, 262, 285, 285, 285, 285, 301, 301, 301, 301, 324, 324, 324, 324, 350, 350, 350, 350, "…", 721, 721, 721, 721, 724, 724, 724, 724, 810, 810, 810, 810, 858, 858, 858, 858, 862, 862, 862, 862]}}, "density_of_states": {"bin_width_cm-1": 50, "percent_of_modes": [1, 8, 9, 9, 8, 12, 9, 0, 0, 12, 3, 4, 4, 4, 7, 0, 6, 6]}, "mean_frequency_cm-1": 402, "mean_frequency_by_element_cm-1": {"Ge": 277, "Se": 257, "O": 471}, "debye_temperature_of_the_mean_frequency_K": 771, "widest_gap_cm-1": 95, "branch_groups": [{"branches": 60, "range_cm-1": [0, 355], "kinetic_energy_percent": {"O": 52, "Se": 32, "Ge": 17}}, {"branches": 16, "range_cm-1": [450, 528], "kinetic_energy_percent": {"O": 84}}, {"branches": 8, "range_cm-1": [566, 621], "kinetic_energy_percent": {"O": 78, "Se": 16}}, {"branches": 12, "range_cm-1": [669, 735], "kinetic_energy_percent": {"O": 87, "Se": 13}}, {"branches": 4, "range_cm-1": [810, 831], "kinetic_energy_percent": {"O": 89, "Se": 10}}, {"branches": 8, "range_cm-1": [842, 873], "kinetic_energy_percent": {"O": 93}}], "zero_point_energy_meV_per_atom": 74.7, "vibrational_free_energy_meV_per_atom": {"50 K": 74, "100 K": 73, "200 K": 64, "298 K": 48, "600 K": -35, "1000 K": -198}, "vibrational_entropy_J_per_K_mol_atoms": {"50 K": 1.4, "100 K": 4.9, "200 K": 12.3, "298 K": 18.7, "600 K": 33.1, "1000 K": 45.0}, "isochoric_heat_capacity_J_per_K_mol_atoms": {"50 K": 2.9, "100 K": 7.5, "200 K": 14.0, "298 K": 17.9, "600 K": 22.6, "1000 K": 24.0}, "isochoric_specific_heat_at_298_K_J_per_g_K": 0.495, "mean_on_site_force_constant_N_per_m": {"Ge": 419, "Se": 522, "O": 265}, "rms_displacement_along_one_axis_at_298_K_Å": {"Ge": 0.071, "Se": 0.079, "O": 0.102}, "rms_displacement_along_one_axis_at_0_K_Å": {"Ge": 0.035, "Se": 0.038, "O": 0.059}}, "structure": {"cell": {"a": 7.799}, "sites": [["Ge", "4a", 0, 0, 0], ["Se", "8c", 0.3297, 0.3297, 0.3297], ["O", "24d", 0.0279, 0.7384, 0.4699]], "relaxed_in": "r²SCAN", "starting_structure": "a calculated one from the Materials Project"}, "ground_state": {"method": "r²SCAN", "program": "dft", "energy_above_hull_meV_per_atom": 5, "magnetic_order": "none"}, "notes_on_the_results": {"notes": ["The optical frequencies at Γ are without the shift of the longitudinal modes, which takes none above the highest.", "The zone's boundary is listed only where a wave doubles the cell. The softest mode there has 44% of its kinetic energy on O, 41% on Se and 15% on Ge. O moves furthest.", "The remaining notes are on the crystal's structure and ground state.", "The crystal lies 5 meV per atom above another structure of this formula, one from the Materials Project in space group P2_1/c."]}, "run_times": {"this_property": ["r²SCAN single point, 11 runs (36 atoms, 16 k-points): 14 to 45 s each on 4 vCPUs (AMD EPYC), summing to 6.4 min.", "r²SCAN single point, 33 runs (72 atoms): from 18 s (8 k-points) to 34 s (2×2×2 k-mesh) on 16 vCPUs (AMD EPYC), summing to 13 min.", "r²SCAN DFPT permittivity and Born charges with their ground state (36 atoms, 3×3×3 k-mesh, further k-points of its own for the field's response): 17 s on 16 vCPUs (AMD EPYC).", "phonopy, phonon spectrum and thermal properties from given force constants (36 atoms): 5 s on 4 vCPUs (AMD EPYC).", "phonopy, phonon density of states from given force constants (36 atoms): 3 s on 4 vCPUs (AMD EPYC).", "phonopy, phonon dispersion from given force constants (36 atoms): 2 s on 4 vCPUs (AMD EPYC).", "Together these used 4.1 vCPU-hours."]}}